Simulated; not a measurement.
{"material": "amorphous SiO₂/largely crystalline HfO₂ with an oxide layer of 75% Sc and 25% Nb", "family": "dipole layers between amorphous silica and largely crystalline hafnia", "design": {"dopant": "Sc", "codopant": "Nb", "share": 25}, "added_cations_1e14_per_cm2": {"Nb": 1.81, "Sc": 5.44}, "method": "Learned potentials made this structure. NEP89 quenched the two films, and PET-MAD relaxed them, and then, with every mass set to 25 u, melted the middle of the stack at 5000 K, held it at 3200 K for 4.5 ps, cooled it to 1400 K in 9 ps and then to 100 K, and relaxed it. r²SCAN at 500 eV (PAW, Γ point, dipole correction) then relaxed it for up to 12 steps, towards 0.12 eV/Å. Atoms tagged 0 stayed where the potentials put them, and those tagged 2 moved as one body. The undoped stacks' and crystalline oxides' values were calculated beforehand in the DFT code, with the same PAW files. A threshold shift is the vacuum step of a blank, which is the same stack with a layer of HfO₂, less this stack's.", "check_against_measurements": "This method missed its check: for six elements, differences between mean shifts were 0.32 V off, where 0.25 was allowed and predicting no change gives 0.44. That supports a large change's direction, and not its size. The other quantities are unchecked. No measured shift was compared for Nb. Measured with Sc alone, in other stacks: −0.05 V for a whole film of its oxide, with fixed charge taken out (Adachi et al., ECS Transactions 11(4), 157, 2007).", "limits": "There is no silicon channel, gate metal or fixed charge, and the layer was put at the interface by hand. The potentials have no explicit long-range electrostatics. PET-MAD's energies favour large dipoles more than r²SCAN's do, so it probably exaggerates differences between layers. The slab's free faces can set its gap. The melt's height is fixed by an assumed volume for each oxide, which the added thickness mostly repeats.", "note": "This is one small glass. Its step scatters from glass to glass by 0.6 to 1.2 V, depending on the layer, so only the mean of many is a prediction. A state's shares are as the DFT code divides it among the atoms, and another division would give other shares.", "zero_of_the_shifts": "The blank only adds HfO₂ to HfO₂, which should shift nothing, yet its vacuum step lies 0.26 ± 0.05 V from that of the stack with no layer, for an unknown cause. So the zero of these shifts is unsure by about that much, and those from the blank were mostly more negative than the measured ones. This layer's mean shift is negative from the blank and positive from the stack with no layer, so the calculation doesn't show which way it moves a threshold.", "threshold_shift_of_all_cells_V": {"mean": -0.209, "standard_error": 0.058, "cells": 128, "mean_from_the_stack_with_no_layer": 0.055}, "r2SCAN": {"vacuum_step_hafnia_less_silica_eV": -1.993, "slab_gap_eV": 3.797, "highest_filled_state_shares": {"O": 0.95, "Si": 0.02, "Hf": 0.0, "Sc": 0.02, "Nb": 0.0}, "lowest_empty_state_shares": {"O": 0.31, "Si": 0.0, "Hf": 0.04, "Sc": 0.1, "Nb": 0.55}, "threshold_shift_V": 1.077, "largest_force_left_eV_per_angstrom": 0.068, "dopants": {"Nb": {"effective_coordination_number": 4.57, "oxygen_bond_angstrom": 1.907, "share_of_its_oxygens_on_Si": 0.2, "share_of_its_oxygens_on_Hf": 0.7}, "Sc": {"effective_coordination_number": 5.01, "oxygen_bond_angstrom": 2.09, "share_of_its_oxygens_on_Si": 0.32, "share_of_its_oxygens_on_Hf": 0.59}}, "Si_O_Si_bridges": 42, "oxygens_on_one_Si": 12, "O_O_bonds": 0}, "structure_from_the_learned_potentials": {"cell_angstrom": [10.5, 10.5, 30.0], "elements": "O O O O O O O O O O Si O O Si O Si O Si Si Si O O Si O Si Si O O O O O O O O O Si Si Si Si O O O O Si Si Si Si O O O O O O Si O Si Si Si O Si Si O O O Si O O O O O O O O O Hf O O Hf O O O O Hf Hf O Hf Hf O O O O O O O Hf Hf Hf O O O Hf O O O O Hf O O O O O Hf Hf O O O O Hf O O O Hf Hf O O Hf Hf O O O Hf O Hf O O Hf Hf O Hf O Hf O O O O O O Sc O Sc O O O Sc Nb Sc Sc Nb O O O O O Sc O O", "tags": "1111110101100110011011001100011111101000000011001010110101000101010000002122121222221111211211111221122111122212122222112121221122222111112122111111111111111111111111", "positions_angstrom": [[4.067, 0.08, 13.224], [6.546, 10.188, 13.683], [6.884, 7.455, 13.626], [1.592, 0.533, 10.202], [9.886, 4.883, 11.482], [2.593, 0.054, 15.438], [4.453, 9.65, 7.257], [9.579, 0.666, 13.833], [8.537, 1.467, 6.808], [9.93, 3.331, 14.38], [2.734, 9.906, 13.872], [7.376, 3.233, 5.495], [0.946, 4.693, 7.497], [3.242, 4.467, 11.747], [5.762, 0.293, 11.196], [6.876, 3.673, 9.418], [5.668, 2.308, 7.02], [5.688, 3.837, 13.607], [1.698, 2.096, 10.748], [7.638, 4.477, 6.536], [7.521, 4.637, 10.46], [6.987, 2.111, 9.852], [7.037, 1.801, 6.28], [3.736, 7.984, 9.316], [0.092, 0.671, 12.62], [0.096, 10.344, 9.954], [4.227, 7.091, 6.909], [0.634, 2.072, 7.088], [2.06, 8.692, 7.39], [8.119, 6.792, 11.364], [1.929, 5.043, 12.454], [3.646, 5.491, 10.5], [5.167, 8.553, 15.367], [0.526, 2.138, 11.925], [8.214, 4.585, 15.931], [10.15, 5.696, 7.521], [6.783, 6.498, 12.292], [1.544, 3.213, 7.826], [5.978, 0.838, 9.667], [6.539, 0.26, 5.903], [0.088, 8.867, 9.222], [5.784, 6.479, 8.885], [7.687, 3.846, 8.034], [4.573, 2.698, 8.146], [5.539, 0.64, 12.79], [4.623, 6.733, 10.039], [0.469, 8.68, 7.64], [9.09, 5.178, 6.395], [5.485, 6.992, 11.413], [5.279, 3.87, 9.06], [5.838, 2.233, 13.119], [10.352, 9.984, 6.865], [3.004, 2.87, 11.351], [6.518, 8.791, 14.531], [9.738, 0.863, 8.995], [9.224, 3.313, 15.805], [5.798, 6.813, 7.278], [8.848, 5.584, 10.51], [4.536, 1.378, 9.102], [9.944, 0.983, 7.395], [3.575, 8.362, 7.727], [10.325, 3.445, 17.062], [6.461, 5.6, 6.449], [5.648, 3.922, 15.223], [6.073, 9.755, 7.12], [4.351, 4.397, 12.904], [9.519, 5.755, 9.014], [6.605, 8.215, 6.968], [3.15, 3.108, 7.485], [6.627, 10.364, 8.536], [1.504, 2.949, 9.414], [10.481, 7.232, 7.123], [4.654, 1.433, 22.688], [2.282, 7.995, 16.786], [1.152, 8.154, 24.077], [1.15, 9.408, 22.494], [6.37, 8.193, 20.437], [6.401, 5.569, 22.977], [2.89, 0.242, 20.822], [1.154, 6.682, 22.689], [6.4, 4.195, 24.447], [8.148, 9.41, 22.494], [9.902, 5.571, 22.977], [4.654, 2.902, 24.079], [1.515, 0.048, 13.048], [0.885, 3.642, 20.41], [9.51, 1.785, 18.297], [9.527, 2.729, 20.257], [8.152, 6.685, 22.687], [8.096, 5.34, 18.786], [2.481, 8.315, 14.013], [1.155, 4.156, 22.497], [4.716, 0.123, 18.86], [6.382, 0.135, 20.87], [0.176, 4.772, 13.255], [1.33, 9.428, 20.374], [2.995, 1.519, 18.993], [2.904, 1.755, 24.505], [2.902, 4.196, 24.456], [2.609, 2.745, 17.156], [7.982, 4.044, 20.343], [9.897, 1.756, 24.504], [2.904, 7.006, 24.505], [6.407, 5.411, 20.888], [9.892, 5.26, 20.776], [2.7, 6.675, 19.214], [4.501, 7.683, 18.665], [6.401, 9.446, 24.452], [8.152, 1.438, 22.679], [4.652, 6.684, 22.686], [2.958, 8.172, 20.634], [9.9, 0.32, 22.978], [4.697, 4.048, 20.315], [6.401, 7.004, 24.504], [9.902, 7.006, 24.503], [4.658, 9.409, 22.492], [4.649, 4.157, 22.496], [2.902, 0.32, 22.977], [0.185, 8.987, 15.506], [6.349, 2.816, 20.753], [1.151, 1.433, 22.694], [4.667, 9.216, 20.315], [4.654, 8.154, 24.077], [9.968, 10.183, 20.777], [2.902, 9.447, 24.446], [8.152, 2.904, 24.073], [6.304, 1.44, 19.276], [8.565, 7.886, 19.207], [8.152, 4.162, 22.491], [6.406, 1.753, 24.502], [8.151, 8.154, 24.078], [9.9, 4.198, 24.448], [6.404, 0.317, 22.976], [3.107, 5.474, 20.727], [2.014, 10.139, 18.522], [9.828, 6.402, 18.837], [8.084, 9.426, 20.347], [1.121, 5.0, 18.831], [1.152, 2.906, 24.081], [5.321, 5.039, 18.679], [2.903, 5.568, 22.982], [9.897, 9.447, 24.45], [6.458, 6.474, 16.825], [8.581, 1.872, 16.243], [3.11, 5.657, 17.381], [4.721, 2.606, 18.762], [0.878, 7.662, 19.397], [6.506, 6.652, 19.122], [10.36, 0.274, 17.194], [1.152, 7.223, 15.085], [7.588, 2.878, 18.464], [10.003, 6.632, 16.881], [6.761, 4.981, 12.985], [6.444, 4.388, 17.0], [1.498, 9.72, 16.687], [9.107, 10.433, 15.526], [8.468, 6.657, 15.62], [1.769, 4.331, 16.952], [2.859, 2.962, 20.44], [9.933, 10.268, 11.418], [7.847, 8.802, 15.506], [1.513, 5.049, 15.256], [8.052, 0.34, 18.861], [4.547, 7.253, 16.673], [0.961, 2.013, 19.104], [9.964, 6.419, 14.145]]}, "structure_after_r2SCAN": {"cell_angstrom": [10.5, 10.5, 30.0], "elements": "O O O O O O O O O O Si O O Si O Si O Si Si Si O O Si O Si Si O O O O O O O O O Si Si Si Si O O O O Si Si Si Si O O O O O O Si O Si Si Si O Si Si O O O Si O O O O O O O O O Hf O O Hf O O O O Hf Hf O Hf Hf O O O O O O O Hf Hf Hf O O O Hf O O O O Hf O O O O O Hf Hf O O O O Hf O O O Hf Hf O O Hf Hf O O O Hf O Hf O O Hf Hf O Hf O Hf O O O O O O Sc O Sc O O O Sc Nb Sc Sc Nb O O O O O Sc O O", "tags": "1111110101100110011011001100011111101000000011001010110101000101010000002122121222221111211211111221122111122212122222112121221122222111112122111111111111111111111111", "positions_angstrom": [[4.237, 0.312, 13.169], [6.783, 10.474, 13.585], [7.048, 7.716, 13.5], [1.651, 0.523, 10.129], [9.849, 4.966, 11.476], [2.807, 0.365, 15.308], [4.453, 9.65, 7.257], [9.735, 0.87, 13.799], [8.537, 1.467, 6.808], [10.192, 3.552, 14.242], [2.929, 10.113, 13.802], [7.376, 3.233, 5.495], [0.946, 4.693, 7.497], [3.349, 4.449, 11.659], [5.833, 0.306, 11.181], [6.876, 3.673, 9.418], [5.668, 2.308, 7.02], [5.798, 4.003, 13.527], [1.803, 2.078, 10.701], [7.638, 4.477, 6.536], [7.506, 4.65, 10.463], [6.99, 2.114, 9.839], [7.037, 1.801, 6.28], [3.736, 7.984, 9.316], [0.222, 0.746, 12.574], [0.132, 10.355, 9.938], [4.227, 7.091, 6.909], [0.634, 2.072, 7.088], [2.06, 8.692, 7.39], [8.114, 6.9, 11.226], [2.011, 5.071, 12.256], [3.767, 5.486, 10.454], [5.369, 8.916, 15.202], [0.644, 2.175, 11.856], [8.443, 4.887, 15.706], [10.15, 5.696, 7.521], [6.823, 6.702, 12.218], [1.544, 3.213, 7.826], [5.978, 0.838, 9.667], [6.539, 0.26, 5.903], [0.088, 8.867, 9.222], [5.784, 6.479, 8.885], [7.687, 3.846, 8.034], [4.573, 2.698, 8.146], [5.702, 0.842, 12.718], [4.652, 6.782, 10.029], [0.469, 8.68, 7.64], [9.09, 5.178, 6.395], [5.485, 7.155, 11.396], [5.279, 3.87, 9.06], [6.01, 2.433, 12.982], [10.352, 9.984, 6.865], [3.14, 2.85, 11.268], [6.742, 9.074, 14.397], [9.738, 0.863, 8.995], [9.462, 3.624, 15.647], [5.798, 6.813, 7.278], [8.813, 5.621, 10.474], [4.536, 1.378, 9.102], [9.944, 0.983, 7.395], [3.575, 8.362, 7.727], [10.584, 3.824, 16.879], [6.461, 5.6, 6.449], [5.824, 4.086, 15.138], [6.073, 9.755, 7.12], [4.392, 4.454, 12.882], [9.519, 5.755, 9.014], [6.605, 8.215, 6.968], [3.15, 3.108, 7.485], [6.627, 10.364, 8.536], [1.504, 2.949, 9.414], [10.481, 7.232, 7.123], [4.962, 2.031, 22.376], [2.43, 8.305, 16.807], [1.46, 8.752, 23.766], [1.457, 10.006, 22.183], [6.648, 8.746, 20.138], [6.708, 6.167, 22.666], [3.215, 0.79, 20.542], [1.462, 7.28, 22.378], [6.708, 4.792, 24.136], [8.456, 10.008, 22.183], [10.209, 6.169, 22.666], [4.961, 3.5, 23.768], [1.658, 0.117, 12.966], [1.211, 4.191, 20.134], [9.839, 2.219, 18.144], [9.846, 3.283, 20.03], [8.459, 7.283, 22.376], [8.384, 5.864, 18.497], [2.743, 8.524, 14.035], [1.463, 4.754, 22.186], [5.025, 0.665, 18.564], [6.679, 0.686, 20.58], [0.309, 5.037, 13.135], [1.618, 9.999, 20.087], [3.32, 2.052, 18.671], [3.211, 2.352, 24.193], [3.209, 4.793, 24.144], [2.883, 3.118, 16.856], [8.275, 4.582, 20.057], [10.205, 2.354, 24.193], [3.211, 7.604, 24.194], [6.726, 5.985, 20.588], [10.193, 5.826, 20.481], [2.936, 7.25, 18.872], [4.797, 8.167, 18.358], [6.709, 10.044, 24.141], [8.46, 2.035, 22.367], [4.96, 7.282, 22.374], [3.235, 8.717, 20.304], [10.207, 0.918, 22.667], [4.981, 4.611, 20.02], [6.708, 7.601, 24.193], [10.209, 7.604, 24.192], [4.966, 10.007, 22.181], [4.957, 4.755, 22.185], [3.209, 0.918, 22.666], [0.381, 9.339, 15.405], [6.628, 3.374, 20.474], [1.458, 2.03, 22.383], [4.938, 9.754, 20.005], [4.961, 8.752, 23.766], [10.248, 10.784, 20.439], [3.21, 10.045, 24.135], [8.459, 3.502, 23.762], [6.594, 1.979, 19.001], [8.825, 8.415, 18.895], [8.46, 4.76, 22.18], [6.714, 2.351, 24.19], [8.459, 8.752, 23.767], [10.208, 4.795, 24.137], [6.712, 0.915, 22.665], [3.374, 6.036, 20.404], [2.379, 10.656, 18.283], [10.102, 6.924, 18.581], [8.364, 9.954, 20.048], [1.384, 5.52, 18.531], [1.459, 3.503, 23.77], [5.623, 5.586, 18.414], [3.21, 6.165, 22.67], [10.204, 10.045, 24.138], [6.722, 6.809, 16.491], [8.836, 2.203, 16.14], [3.41, 6.0, 17.117], [5.05, 3.17, 18.431], [1.096, 8.231, 19.17], [6.811, 7.195, 18.835], [10.638, 0.632, 17.117], [1.254, 7.529, 14.996], [7.909, 3.395, 18.243], [10.248, 7.006, 16.613], [6.79, 5.218, 12.939], [6.686, 4.723, 16.824], [1.719, 10.055, 16.557], [9.295, 10.72, 15.513], [8.639, 6.956, 15.385], [2.032, 4.712, 16.725], [3.184, 3.512, 20.118], [10.03, 10.294, 11.43], [8.064, 9.065, 15.37], [1.704, 5.403, 15.052], [8.288, 0.824, 18.564], [4.821, 7.526, 16.417], [1.286, 2.514, 18.893], [10.148, 6.752, 13.947]]}, "run_times": ["melt and quench of 2 cells with the learned potential PET-MAD, 64 runs (166 atoms): 2,977 to 4,756 s each on 4 vCPUs (AMD EPYC, Intel Xeon).", "r²SCAN relaxation, 128 runs (166 atoms): 106 to 1,069 s each on 16 vCPUs (AMD EPYC, Intel Xeon).", "HSE06 single point, 4 runs (166 atoms): 467 to 502 s each on 16 vCPUs (AMD EPYC)."]}